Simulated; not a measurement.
{"material": "HfO2 with Y on 6.25% of the cation sites and compensating vacancies on 1.56% of the O sites, as a (001) film at +3% biaxial strain", "series": ["Fluorite oxides with 2 Y on cation sites and 1 anion vacancy, in a cell of 32 formula units, as a (001) film at +3% strain: the host changes", "HfO2 with 2 X on cation sites and 1 anion vacancy, in a cell of 32 formula units, as a (001) film at +3% strain: the element X changes", "HfO2 with 2 Y on cation sites and 1 anion vacancy, in a cell of 32 formula units, as a (001) film: the strain changes"], "method": "Plane-wave PAW DFT in our DFT code, with static nuclei, in a neutral periodic cell of 32 formula units, Hf30Y2O63. Structures were searched with the learned potential PET-MAD, which also proposed the steps, and relaxed on r²SCAN+rVV10's forces at the k-point (¼, ¼, ¼). Values in r²SCAN, PBEsol and LDA are each relaxed again in that functional, on its own lattice, and HSE06's are single points on the r²SCAN+rVV10 structures. Energies, gaps and charges are taken on four k-points that include Γ, after a search for lower electronic states, which also tries spin in the main method, and in the others if the gap is narrow. A gap is between the last filled and the first empty level there, a defect's included. The smooth cutoff is centred at 570 eV, or 510 eV in HSE06. The film is a bulk cell with no surfaces, whose plane is held at this strain from the same composition's stress-free polar phase (positive is tensile). It can stretch and shear out of that plane. The polar phase's long axis is a, its polar and spacer layers alternate along b, and its polar axis is c. Space groups are those of the pure oxides. Each phase was tested for a plateau by relaxing its atoms further, towards 0.001 eV/Å, and then its cell if they moved, and any fall of over 0.5 meV per formula unit was kept. The cations are in one fixed quasi-random arrangement. Coordinations are Hoppe's effective ones, with their weighted bond lengths. PET-MAD tried each compensating vacancy or guest anion on each site in turn, separately in each stress-free phase. The search for the tetragonal phase leans against forms in which Hf and Zr lose their eighth bond, and of two searches for a sevenfold phase, one that keeps it whole is preferred to one that half collapses. Each rival phase is clamped to the same plane, in the lowest of the orientations that fit it best. The polar phase has the film's named orientation, and is listed again in its own lowest one, which is the fair match for its rivals. Lattices are in the first one's axes. The orientations that are tried follow the pure phase's shape and symmetry, so with dopants or vacancies an untried one can lie lower. The other methods keep the main one's orientations, which needn't be their lowest, as the functionals differ in how far they favour a denser one. A phase that wasn't found may last in an orientation that fits less well. Two cells' levels are lined up by the mean electrostatic potential at their O atoms. There is no vibrational, surface or interface energy.", "known_errors": ["The checks against measurements give mean differences, for r²SCAN+rVV10 unless another method is named. Our marks were set beforehand. A value's is in brackets, and changes between compositions or stresses have to be within 50% of their size, with 80% going the right way.", "The polar phase's lattice constants, against measured ones of HfO2 with Ce, Y or Zr and of ZrO2: 0.6% off on 16 values (mark 1%). This met our marks.", "The HSE06 gap, against a film of Hf0.5Zr0.5O2: 6% too high on 1 value (mark 10%). This met our marks.", "The tetragonal phase's energy over the monoclinic's at 0 K, against the heats of that change in hot HfO2 and ZrO2: 28% too high on 2 values (mark 30%); the change is 98% off. This missed our marks.", "Whether the dopants with which one lab found a high remanent polarisation (Y, La, Sr, Ba, Nd, Sm and Er) favour polar over monoclinic HfO2, at 6.25%, more than those with a low one (Al, Ga, In, Mg, Co and Ni): 42 of 42 pairs go the right way. This met our marks. The order within either group wasn't tested.", "Which way HfO2's phases move with more Y, Sr, Ba, Mg or Ce, against experiment: 5 of 6 go the right way. This met our marks. The wrong one is Mg's.", "Other dopants weren't checked, nor the effects of vacancies or strain.", "VASP's r²SCAN+rVV10 differs by 6% on 23 energies (of 36 meV per formula unit on average).", "In undoped crystals, on 33 energies (of 47 meV per formula unit on average), the differences from the RPA are 6% for r²SCAN+rVV10, 33% for r²SCAN, 13% for PBEsol, 35% for LDA and 50% for HSE06.", "A doped cell's stress-free phases are searched twice, the second time harder. So a lower form may remain.", "Another quasi-random arrangement of the dopants changed 84 energies between phases by 24% on average, and 28 meV per formula unit at most."], "doubts": ["Some of these results are doubtful; see the notes after them."], "energy_over_the_polar_phase_meV_per_formula_unit": {"monoclinic (P2₁/c)": {"r²SCAN+rVV10": -98.6, "PBEsol": -112.6, "LDA": -106.1, "HSE06": -113.6, "methods_agree_on_the_sign": "yes among these, but the polar phase isn't kept in r²SCAN"}, "antipolar orthorhombic (Pbca)": {"r²SCAN+rVV10": -28.8, "PBEsol": -24.0, "LDA": -28.7, "HSE06": -14.0, "methods_agree_on_the_sign": "yes among these, but the polar phase isn't kept in r²SCAN"}, "tetragonal (P4₂/nmc)": {"r²SCAN+rVV10": -0.6, "PBEsol": -7.5, "LDA": 5.2, "HSE06": -14.3, "methods_agree_on_the_sign": "no among these, but the polar phase isn't kept in r²SCAN"}, "best-oriented polar": {"r²SCAN+rVV10": -27.3, "PBEsol": -24.9, "LDA": -25.1, "HSE06": -23.5, "methods_agree_on_the_sign": "yes among these, but the polar phase isn't kept in r²SCAN"}}, "lowest_of_these": {"r²SCAN+rVV10": "monoclinic", "PBEsol": "monoclinic", "LDA": "monoclinic", "HSE06": "monoclinic"}, "changes": {"from": "HfO2 with Y on 6.25% of the cation sites and compensating vacancies on 1.56% of the O sites, as a (001) film at 0% biaxial strain", "the monoclinic (P2₁/c) phase's energy over that of the polar phase in the film's named orientation, in meV per formula unit": {"r²SCAN+rVV10": -71.2, "PBEsol": -69.8, "LDA": -73.6, "HSE06": -66.6, "methods_agree_on_the_sign": "yes among these, but the polar phase isn't kept in r²SCAN"}, "the antipolar orthorhombic (Pbca) phase's energy over that of the polar phase in the film's named orientation, in meV per formula unit": {"r²SCAN+rVV10": -14.2, "PBEsol": -13.5, "LDA": -18.4, "HSE06": -3.8, "methods_agree_on_the_sign": "yes among these, but the polar phase isn't kept in r²SCAN"}, "the tetragonal (P4₂/nmc) phase's energy over that of the polar phase in the film's named orientation, in meV per formula unit": {"r²SCAN+rVV10": -46.6, "PBEsol": -48.8, "LDA": -33.9, "HSE06": -54.5, "methods_agree_on_the_sign": "yes among these, but the polar phase isn't kept in r²SCAN", "note": "In the other case the tetragonal cell has lost many of its eighth bonds."}, "the best-oriented polar phase's energy over that of the polar phase in the film's named orientation, in meV per formula unit": {"r²SCAN+rVV10": -27.3, "PBEsol": -24.9, "LDA": -25.1, "HSE06": -23.5, "methods_agree_on_the_sign": "yes among these, but the polar phase isn't kept in r²SCAN"}, "the polar phase's gap, in eV": {"r²SCAN+rVV10": 0.04, "PBEsol": 0.06, "LDA": 0.01, "HSE06": 0.05, "methods_agree_on_the_sign": "too close to tell among these, but the polar phase isn't kept in r²SCAN"}, "the polar phase's last filled and first empty levels, in eV": {"HSE06": [-0.06, -0.01]}}, "phases": {"polar orthorhombic (Pca2₁)": {"search": "PET-MAD relaxed 17 starts, of which 17 kept this phase, and r²SCAN+rVV10 refined 1.", "r²SCAN+rVV10": {"a_b_c_A": [5.402, 5.185, 4.992], "angles_deg": [89.7, 90.2, 90.0], "volume_per_cation_site_A3": 34.96, "by_element": {"Y": {"coordination": 6.3, "bond_A": 2.282, "bader_charge_e": 2.25}, "Hf": {"coordination": 6.4, "bond_A": 2.139, "bader_charge_e": 2.73}, "O": {"coordination": 3.2, "bond_A": 2.146, "bader_charge_e": -1.37}}, "mean_anion_shifts_from_fluorite_A": {"tetragonal_along_a": 0.387, "polar_along_c": 0.232, "antipolar_along_c": 0.258}, "mean_stress_in_the_plane_GPa": 11.2, "rms_shift_from_the_pure_phase_A": 0.12}, "PBEsol": {"a_b_c_A": [5.398, 5.184, 4.988], "angles_deg": [89.7, 90.2, 90.0]}, "LDA": {"a_b_c_A": [5.35, 5.142, 4.933], "angles_deg": [89.7, 90.0, 90.0]}, "gap_eV": {"r²SCAN+rVV10": 3.86, "PBEsol": 3.48, "LDA": 3.39, "HSE06": 4.99}, "lowest_sites_found": [{"what": "anion vacancy", "bonded_sites": ["Hf", "Hf", "Y"], "nearest_dopant_A": 2.1}]}, "monoclinic (P2₁/c)": {"search": "PET-MAD relaxed 18 starts, of which 18 kept this phase, and r²SCAN+rVV10 refined 2.", "r²SCAN+rVV10": {"a_b_c_A": [5.402, 5.185, 5.093], "angles_deg": [90.1, 99.5, 90.0], "volume_per_cation_site_A3": 35.18, "by_element": {"Y": {"coordination": 6.3, "bond_A": 2.241, "bader_charge_e": 2.23}, "Hf": {"coordination": 6.6, "bond_A": 2.129, "bader_charge_e": 2.72}, "O": {"coordination": 3.4, "bond_A": 2.136, "bader_charge_e": -1.37}}, "mean_stress_in_the_plane_GPa": 3.8}, "r²SCAN": {"a_b_c_A": [5.419, 5.197, 5.109], "angles_deg": [90.2, 99.6, 90.0]}, "PBEsol": {"a_b_c_A": [5.398, 5.184, 5.095], "angles_deg": [90.2, 99.8, 90.0]}, "LDA": {"a_b_c_A": [5.35, 5.142, 5.051], "angles_deg": [90.1, 99.9, 90.0]}, "gap_eV": {"r²SCAN+rVV10": 4.0, "r²SCAN": 4.1, "PBEsol": 3.6, "LDA": 3.51, "HSE06": 5.12}, "last_filled_and_first_empty_levels'_shifts_from_the_polar_phase_eV": {"HSE06": [0.07, 0.2]}, "lowest_sites_found": [{"what": "anion vacancy", "bonded_sites": ["Hf", "Hf", "Y"], "nearest_dopant_A": 2.1}]}, "antipolar orthorhombic (Pbca)": {"search": "PET-MAD relaxed 18 starts, of which 17 kept this phase, and r²SCAN+rVV10 refined 1.", "r²SCAN+rVV10": {"a_b_c_A": [5.402, 5.185, 4.904], "angles_deg": [89.7, 90.0, 90.0], "volume_per_cation_site_A3": 34.34, "by_element": {"Y": {"coordination": 6.9, "bond_A": 2.312, "bader_charge_e": 2.26}, "Hf": {"coordination": 6.6, "bond_A": 2.146, "bader_charge_e": 2.73}, "O": {"coordination": 3.4, "bond_A": 2.151, "bader_charge_e": -1.37}}, "mean_stress_in_the_plane_GPa": 10.7}, "r²SCAN": {"a_b_c_A": [5.419, 5.197, 4.924], "angles_deg": [89.7, 90.1, 90.0]}, "PBEsol": {"a_b_c_A": [5.398, 5.184, 4.904], "angles_deg": [89.7, 90.1, 90.0]}, "LDA": {"a_b_c_A": [5.35, 5.142, 4.857], "angles_deg": [89.7, 90.1, 90.0]}, "gap_eV": {"r²SCAN+rVV10": 4.32, "r²SCAN": 4.4, "PBEsol": 3.82, "LDA": 3.77, "HSE06": 5.43}, "last_filled_and_first_empty_levels'_shifts_from_the_polar_phase_eV": {"HSE06": [0.01, 0.45]}, "lowest_sites_found": [{"what": "anion vacancy", "bonded_sites": ["Hf", "Hf", "Hf", "Hf"], "nearest_dopant_A": 4.2}]}, "tetragonal (P4₂/nmc)": {"search": "PET-MAD relaxed 1 start, of which 0 kept this phase, and r²SCAN+rVV10 refined 1.", "r²SCAN+rVV10": {"a_b_c_A": [5.402, 5.185, 5.051], "angles_deg": [91.4, 85.9, 90.0], "volume_per_cation_site_A3": 35.27, "by_element": {"Y": {"coordination": 7.4, "bond_A": 2.339, "bader_charge_e": 2.27}, "Hf": {"coordination": 6.1, "bond_A": 2.113, "bader_charge_e": 2.73}, "O": {"coordination": 3.1, "bond_A": 2.124, "bader_charge_e": -1.37}}, "mean_stress_in_the_plane_GPa": 5.8, "rms_shift_from_the_pure_phase_A": 0.38, "share_of_Hf_and_Zr_with_eight_bonds_of_those_that_vacancies_allow": 0.08}, "r²SCAN": {"a_b_c_A": [5.419, 5.197, 5.075], "angles_deg": [91.6, 85.8, 90.0]}, "PBEsol": {"a_b_c_A": [5.398, 5.184, 5.056], "angles_deg": [91.6, 85.6, 90.0]}, "LDA": {"a_b_c_A": [5.35, 5.142, 5.002], "angles_deg": [91.3, 85.6, 90.0]}, "gap_eV": {"r²SCAN+rVV10": 4.97, "r²SCAN": 5.09, "PBEsol": 4.5, "LDA": 4.38, "HSE06": 6.13}, "last_filled_and_first_empty_levels'_shifts_from_the_polar_phase_eV": {"HSE06": [-0.08, 1.06]}, "lowest_sites_found": [{"what": "anion vacancy", "bonded_sites": ["Hf", "Hf", "Hf", "Hf"], "nearest_dopant_A": 4.2}]}, "non-polar orthorhombic (Pbcn)": {"search": "PET-MAD relaxed 2 starts, of which 0 kept this phase, and r²SCAN+rVV10 refined 1.", "not_found": "In r²SCAN+rVV10 it relaxed to a structure nearer to the polar phase. It ended 0.11 Å rms from the pure polar phase, with 0 atoms over 0.7 Å from its sites, and 14% of the way to the Pbcn phase. That end lies at -22.4 meV per formula unit from the polar phase."}, "best-oriented polar": {"search": "PET-MAD relaxed 18 starts, of which 18 kept this phase, and r²SCAN+rVV10 refined 1.", "r²SCAN+rVV10": {"a_b_c_A": [5.402, 5.185, 4.948], "angles_deg": [89.7, 90.1, 90.0], "volume_per_cation_site_A3": 34.65, "by_element": {"Y": {"coordination": 6.3, "bond_A": 2.275, "bader_charge_e": 2.25}, "Hf": {"coordination": 6.4, "bond_A": 2.135, "bader_charge_e": 2.73}, "O": {"coordination": 3.3, "bond_A": 2.141, "bader_charge_e": -1.37}}, "mean_stress_in_the_plane_GPa": 8.4}, "r²SCAN": {"a_b_c_A": [5.419, 5.197, 4.974], "angles_deg": [89.7, 90.1, 90.0]}, "PBEsol": {"a_b_c_A": [5.398, 5.184, 4.945], "angles_deg": [89.6, 90.2, 90.0]}, "LDA": {"a_b_c_A": [5.35, 5.142, 4.895], "angles_deg": [89.6, 90.2, 90.0]}, "gap_eV": {"r²SCAN+rVV10": 3.93, "r²SCAN": 4.09, "PBEsol": 3.55, "LDA": 3.46, "HSE06": 5.06}, "last_filled_and_first_empty_levels'_shifts_from_the_polar_phase_eV": {"HSE06": [-0.03, 0.05]}}}, "r²SCAN+rVV10_structure_of_the_polar_phase": {"cell_A": [[10.804, 0.0, 0.0], [0.0, 10.371, 0.0], [-0.04, 0.044, 9.984]], "fractional_positions": {"Y": "0.0113 0.0048 0.0013; 0.2329 0.5148 0.2561", "Hf": "0.0138 0.0079 0.4996; 0.9809 0.2479 0.2527; 0.9805 0.2459 0.7524; 0.0143 0.5081 0.0005; 0.0173 0.5057 0.5036; 0.9843 0.7425 0.2490; 0.9836 0.7405 0.7505; 0.2295 0.0061 0.2558; 0.2318 0.0011 0.7447; 0.2600 0.2294 0.9774; 0.2655 0.2408 0.4994; 0.2358 0.5058 0.7529; 0.2660 0.7448 0.0005; 0.2671 0.7446 0.5032; 0.5162 0.0088 0.0011; 0.5191 0.0041 0.5027; 0.5018 0.2371 0.2563; 0.4864 0.2443 0.7492; 0.5142 0.5088 0.9957; 0.5129 0.5114 0.4948; 0.4845 0.7470 0.2496; 0.4846 0.7438 0.7514; 0.7400 0.0060 0.2500; 0.7350 0.0063 0.7527; 0.7646 0.2455 0.0016; 0.7662 0.2437 0.5017; 0.7328 0.5113 0.2497; 0.7323 0.5071 0.7476; 0.7669 0.7402 0.9961; 0.7680 0.7440 0.5001", "O": "0.1537 0.1466 0.1243; 0.1062 0.1397 0.3709; 0.1435 0.1345 0.6171; 0.1178 0.1477 0.8643; 0.0668 0.4034 0.1730; 0.1727 0.3997 0.4359; 0.0668 0.4077 0.6830; 0.1862 0.4078 0.9357; 0.1313 0.6535 0.1198; 0.1075 0.6430 0.3778; 0.1453 0.6368 0.6238; 0.1085 0.6335 0.8700; 0.0712 0.9075 0.1924; 0.1848 0.9106 0.4340; 0.0668 0.9041 0.6760; 0.1859 0.9010 0.9174; 0.3982 0.1459 0.1131; 0.3626 0.1149 0.3659; 0.3972 0.1158 0.6169; 0.3618 0.1012 0.8659; 0.4169 0.3573 0.3989; 0.3171 0.3414 0.6743; 0.4248 0.3473 0.9215; 0.3926 0.6144 0.1221; 0.3664 0.6232 0.3791; 0.3924 0.6089 0.6264; 0.3592 0.6131 0.8737; 0.3216 0.8526 0.1716; 0.4325 0.8497 0.4244; 0.3225 0.8440 0.6743; 0.4360 0.8436 0.9266; 0.6444 0.1400 0.1276; 0.6151 0.1385 0.3795; 0.6449 0.1394 0.6274; 0.6066 0.1413 0.8769; 0.5565 0.4050 0.1686; 0.6729 0.4013 0.4186; 0.5661 0.4038 0.6672; 0.6765 0.4055 0.9209; 0.6396 0.6398 0.1214; 0.6095 0.6407 0.3708; 0.6406 0.6383 0.6195; 0.6108 0.6406 0.8704; 0.5679 0.9129 0.1786; 0.6833 0.9052 0.4249; 0.5694 0.9061 0.6765; 0.6811 0.9089 0.9284; 0.8856 0.1204 0.1304; 0.8590 0.1096 0.3785; 0.8937 0.1120 0.6252; 0.8536 0.1170 0.8716; 0.8132 0.3500 0.1754; 0.9265 0.3462 0.4265; 0.8177 0.3464 0.6740; 0.9309 0.3432 0.9276; 0.8874 0.6099 0.1224; 0.8573 0.6104 0.3721; 0.8913 0.6114 0.6224; 0.8573 0.6019 0.8719; 0.8209 0.8463 0.1705; 0.9313 0.8436 0.4262; 0.8170 0.8442 0.6752; 0.9266 0.8295 0.9210"}}, "notes_on_the_results": {"doubts": ["In r²SCAN, the polar phase relaxed to a structure nearer to the monoclinic phase. It ended 0.09 Å rms from the pure monoclinic phase, with 0 atoms over 0.7 Å from its sites, and 10% of the way to the tetragonal phase.", "The cell that is listed as tetragonal is so only on average. It has distorted with the cell's own period, and only 8% of the Hf and Zr that could have eight bonds keep them. An undistorted tetragonal phase would lie higher."]}, "run_times": ["one phase's search with PET-MAD, and its r²SCAN+rVV10 relaxations in our DFT code, 5 runs (95 atoms): 661 to 1,658 s each on 4 vCPUs (AMD EPYC).", "one phase's search with PET-MAD, and its r²SCAN+rVV10 relaxations in our DFT code, 5 runs (95 atoms): 1,033 to 1,772 s each on 8 vCPUs (AMD EPYC).", "tighter r²SCAN+rVV10 relaxations of the phases in our DFT code, 6 runs (95 atoms): 53 to 303 s each on 8 vCPUs (AMD EPYC 9755, Intel Xeon).", "one phase's r²SCAN+rVV10 relaxations in our DFT code as a clamped film, with starts and steps from PET-MAD, 6 runs (95 atoms): 184 to 620 s each on 8 vCPUs (AMD EPYC 9755, Intel Xeon).", "r²SCAN+rVV10 single points in our DFT code, with a search for lower electronic states and Bader charges (95 atoms): 2,148 s on 8 vCPUs (AMD EPYC 9755).", "the phases, bands and saddle relaxed again in r²SCAN, in our DFT code, with steps from PET-MAD (95 atoms): 466 s on 8 vCPUs (AMD EPYC 9755).", "tighter r²SCAN relaxations of the phases in our DFT code (95 atoms): 264 s on 8 vCPUs (AMD EPYC 9755).", "r²SCAN single points in our DFT code, with a search for lower electronic states (95 atoms): 562 s on 8 vCPUs (AMD EPYC 9755).", "the phases, bands and saddle relaxed again in PBEsol, in our DFT code, with steps from PET-MAD (95 atoms): 2,101 s on 8 vCPUs (AMD EPYC 9755).", "tighter PBEsol relaxations of the phases in our DFT code (95 atoms): 228 s on 8 vCPUs (AMD EPYC 9755).", "PBEsol single points in our DFT code, with a search for lower electronic states (95 atoms): 230 s on 8 vCPUs (AMD EPYC 9755).", "the phases, bands and saddle relaxed again in LDA, in our DFT code, with steps from PET-MAD (95 atoms): 2,184 s on 8 vCPUs (AMD EPYC 9755).", "tighter LDA relaxations of the phases in our DFT code (95 atoms): 263 s on 8 vCPUs (AMD EPYC 9755).", "LDA single points in our DFT code, with a search for lower electronic states (95 atoms): 189 s on 8 vCPUs (AMD EPYC 9755).", "HSE06 single points in our DFT code, with a search for lower electronic states, 2 runs (95 atoms): 14 to 73 s each on one H100."]}